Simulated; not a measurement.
{"formula": "SrNi2O4", "space_group": "P2_1/m", "property": "Bader charges", "method": {"name": "r²SCAN+U (U = 2.4 eV on Ni), with Bader's analysis of the density", "program": "our DFT code", "known_error": "In our tests on over 100 crystals, our DFT code's and VASP's mean charges of an element differed by 0.01 e in the median, and by about 0.3 e at most, in perchlorates, where our DFT code's match a calculation with all the electrons."}, "notes": ["Sites are numbered by element in the order of the structure's list, and are given only where an element's atoms differ by 0.05 e or more.", "A Bader charge is not an oxidation state: in a salt it's usually smaller, and in an alloy it also counts how the atoms share the space.", "Our own script averages the atoms' charges, and gives any maximum of the density on a bond between two like atoms of a non-metal or metalloid to those atoms.", "The remaining notes are on the crystal's structure and ground state.", "In our tests on oxides, the gap in r²SCAN with a U missed measured ones by 0.5 eV on average, and was about as often too wide as too narrow.", "r²SCAN+U can choose the wrong magnetic order, or give one to a crystal that really has none.", "With a U, an order of the d orbitals can distort a crystal far more than it really does."], "caution": "The crystal's structure or ground state is in some doubt; see the notes after the results.", "structure": {"cell": {"a": 4.979, "b": 11.416, "c": 5.923, "beta": 90.42}, "sites": [["Sr", "2e", 0.1245, 0.25, 0.2922], ["Sr", "2e", 0.5392, 0.25, 0.8], ["Ni", "2a", 0, 0, 0], ["Ni", "2c", 0, 0, 0.5], ["Ni", "4f", 0.4991, 0.0062, 0.2523], ["O", "4f", 0.1782, 0.5829, 0.2769], ["O", "4f", 0.1824, 0.5906, 0.7809], ["O", "4f", 0.3199, 0.0949, 0.0288], ["O", "4f", 0.3239, 0.0925, 0.5338]], "relaxed_in": "r²SCAN+U (U = 2.4 eV on Ni)", "starting_structure": "a guess, made by putting other elements into a known structure and scaling its cell"}, "values": {"mean_charges_e": {"Sr": 1.62, "Ni": 1.43, "O": -1.12}, "charges_of_unlike_sites_e": {"O1": -1.09, "O2": -1.1, "O3": -1.15, "O4": -1.15}, "mean_basin_volumes_Å3": {"Sr": 17.7, "Ni": 7.6, "O": 12.8}}, "ground_state": {"method": "r²SCAN+U", "program": "our DFT code", "energy_above_hull_meV_per_atom": 57, "magnetic_order": "ferromagnetic", "kind_of_order_is_decided_in_this_method": false}, "notes_on_the_results": {"notes": ["The remaining notes are on the crystal's structure and ground state.", "The crystal's relaxation began in space group Pmmn with 28 atoms in the primitive cell, and didn't keep that symmetry.", "The magnetic order is undecided, since the lowest states are too close to rank with confidence.", "The gap depends on the order: in r²SCAN+U and on the same k-points, another state, with opposed spins and no net moment, has a gap that is 0.11 eV wider."]}, "run_times": {"this_property": ["Our DFT code, r²SCAN+U single point with Bader charges (28 atoms, 288 k-points, spin-polarised): 2.9 min on 16 vCPUs (AMD EPYC)."]}}